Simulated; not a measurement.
{"formula": "C13H10N2O8", "space_group": "P-1", "property": "effective masses", "method": {"name": "r²SCAN+rVV10 without spin–orbit coupling or phonons, as the bare bands' conductivity masses, averaged over each edge's carriers at 300 K", "program": "The DFT code and BoltzTraP2 26.3.1"}, "notes": ["A carrier's mass is the harmonic mean over directions.", "The distance to the next band is the least at one k-point, among the states within 0.1 eV of the edge.", "A density-of-states mass gives the effective density of states at 300 K, and can lie under the conductivity mass where a band isn't parabolic.", "Values are capped at 50 mₑ. A heavier mass is only rough, and the interpolation's noise can make it far too light.", "Coordinates of k are in the reciprocal axes of the conventional cell.", "The remaining notes are on the crystal's structure and ground state.", "In a crystal of molecules, the gap in r²SCAN+rVV10 was typically 35 to 45% narrower than by G₀W₀ in our tests."], "structure": {"cell": {"a": 7.505, "b": 9.61, "c": 9.743, "alpha": 88.08, "beta": 67.23, "gamma": 70.16}, "sites": [["C", "2i", 0.0392, 0.3301, 0.0667], ["C", "2i", 0.2266, 0.7065, 0.3329], ["C", "2i", 0.2666, 0.5669, 0.7471], ["C", "2i", 0.2548, 0.0367, 0.6914], ["C", "2i", 0.2493, 0.8847, 0.4995], ["C", "2i", 0.2548, 0.0218, 0.5372], ["C", "2i", 0.2523, 0.2832, 0.4506], ["C", "2i", 0.2603, 0.1258, 0.4304], ["C", "2i", 0.2593, 0.8451, 0.3606], ["C", "2i", 0.2979, 0.6006, 0.8684], ["C", "2i", 0.279, 0.0818, 0.2887], ["C", "2i", 0.2838, 0.9427, 0.2507], ["C", "2i", 0.333, 0.8968, 0.0907], ["H", "2i", 0.0202, 0.3957, 0.2753], ["H", "2i", 0.0807, 0.6994, 0.0873], ["H", "2i", 0.2042, 0.2855, 0.0026], ["H", "2i", 0.239, 0.9575, 0.9297], ["H", "2i", 0.2354, 0.8082, 0.5835], ["H", "2i", 0.2276, 0.5154, 0.3991], ["H", "2i", 0.2802, 0.2333, 0.6575], ["H", "2i", 0.2992, 0.158, 0.2047], ["H", "2i", 0.3724, 0.5165, 0.6358], ["H", "2i", 0.4369, 0.5894, 0.8832], ["O", "2i", 0.1699, 0.69, 0.2344], ["O", "2i", 0.2031, 0.9867, 0.0395], ["O", "2i", 0.2066, 0.3713, 0.3606], ["O", "2i", 0.2625, 0.1566, 0.742], ["O", "2i", 0.2528, 0.9307, 0.7662], ["O", "2i", 0.2543, 0.6077, 0.4257], ["O", "2i", 0.2928, 0.3235, 0.5536], ["O", "2i", 0.4858, 0.7905, 0.0176], ["N", "2i", 0.0562, 0.6105, 0.7907], ["N", "2i", 0.1057, 0.6644, 0.9817]], "relaxed_in": "r²SCAN+rVV10", "starting_structure": "a measured one from the Crystallography Open Database"}, "values": {"electron_mass_mₑ": 7.1, "electron_masses_by_direction_mₑ": {"along b": 2.5, "at 20° from a": 38, "normal to the ab plane": "over 50"}, "electron_density_of_states_mass_mₑ": 9.2, "effective_density_of_conduction_states_at_300_K_per_cm3": 7e+20, "conduction_bottom_at": "zone-boundary point k = (0.5, 0, 0.5)", "distance_to_the_next_conduction_band_eV": 0.11, "hole_mass_mₑ": 22, "hole_masses_by_direction_mₑ": {"at 12° from the normal to the ac plane": 12, "at 10° from [101]": 27, "at 18° from [10−1]": "over 50"}, "hole_density_of_states_mass_mₑ": 13, "effective_density_of_valence_states_at_300_K_per_cm3": 1.2e+21, "valence_top_at": "near k = (0.29, −0.17, 0.21)", "distance_to_the_next_valence_band_eV": 0.0}, "ground_state": {"method": "r²SCAN+rVV10", "program": "dft", "energy_above_hull_meV_per_atom": 174, "magnetic_order": "none"}, "notes_on_the_results": {"notes": ["The conduction band comes within 0.02 eV of its bottom at the zone-boundary point k = (0.5, 0, 0) too.", "Electrons, whose edge lies at the zone-boundary point k = (0.5, 0, 0.5): 2.54 mₑ along b, 38.0 at 20° from a and 1200 normal to the ab plane, with a harmonic mean of 7.12. Their band comes within 0.02 eV of that edge at the zone-boundary point k = (0.5, 0, 0), where the gap counts as direct. Their density-of-states mass, with all bands and valleys, is 9.21 mₑ. At the edge's own wavevector, the next band lies 0.27 eV higher. Among the states within 0.1 eV of the edge, that vertical distance falls to about 0.11 eV.", "The valence band comes within 0.02 eV of its top at the zone-boundary point k = (0.5, 0, 0) too.", "Holes, whose edge lies at a point near k = (0.29, −0.17, 0.21): 11.5 mₑ at 12° from the normal to the ac plane, 27.0 at 10° from [101] and 69 at 18° from [10−1], with a harmonic mean of 21.7. Their band comes within 0.02 eV of that edge at the zone-boundary point k = (0.5, 0, 0), where the gap counts as direct. Their density-of-states mass, with all bands and valleys, is 13.3 mₑ. At the edge's own wavevector, the next band lies 0.08 eV lower. Among the states within 0.1 eV of the edge, that vertical distance falls to zero.", "The remaining notes are on the crystal's structure and ground state.", "Its volume ends 6% smaller than in the measured structure from which it began. The calculation leaves out thermal and zero-point expansion."], "on_the_method": {"known_error": "We have no test on crystals of molecules or on bands as narrow as its electrons' and holes', whose masses depend strongly on the functional, and whose real carriers often hop as small polarons."}}, "run_times": {"this_property": ["r²SCAN+rVV10 single point with band energies, 5 runs (66 atoms, 18 k-points): from 12 s (bands at 1 k-point) to 2.1 min (bands at 320 k-points) on 16 vCPUs, summing to 5.6 min.", "BoltzTraP2, band interpolation and Boltzmann transport (66 atoms, 8 bands, 320 irreducible k-points): 5 s on 4 vCPUs (AMD EPYC).", "Together these used 90 vCPU-minutes."]}}